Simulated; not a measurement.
{"film": "amorphous Al₃O₃N", "guest": "Pb", "method": "Plane-wave PAW DFT in our DFT code, at Γ, in fixed periodic cells with one added atom of the guest. Many starts were proposed by a learned potential, and r²SCAN found every structure here, with a cutoff of 330 eV, coarse grids and a held total spin. Energies are single points at those structures, with a free spin and the program's search for lower electronic states, in r²SCAN, r²SCAN+rVV10 and PBEsol at 570 eV, and in HSE06 and DD-PBE0 at 510 eV. (The cutoffs are smooth, and the program's warnings quote their upper ends, 10% higher.) Another method may prefer another site, spin or path than r²SCAN's. DD-PBE0 is PBE0 with 1/ε∞ of exact exchange, here 0.31. A full shell with a wide gap was tested for a magnetic state only in r²SCAN. There is no spin–orbit coupling, and no thermal or zero-point term. A cell's highest filled and lowest empty Kohn–Sham levels are given where they lie at the guest, shifted for its images, which can put them outside the gap.", "cells": "The film is modelled by 6 periodic cells, with no surface, which were chosen from 12 for a low energy and a wide gap. First the learned potential PET-MAD-S 1.6 quenched them from the melt at a median rate of about 60 K/ps, with springs to keep hot anions from pairing. r²SCAN, in an earlier build of our DFT code, then aged each by keeping whichever of over 100 local disturbances lowered it, and r²SCAN+rVV10 relaxed it to zero stress. This record uses 2 of them.", "check_against_measurements": "We found no measured energy of solution or charge level to check these against. Ten ions' bonds in silica, two silicate glasses and As₂Se₃ were a mean of 3.7% from those in X-ray absorption, and mostly too long, which missed our mark of 3%. The measured ions have compensating charges nearby, which these lack, and six are in a glass of another composition.", "known_errors": "Cells scatter by a median 0.14 eV, and in 10 trials another seed's first search moved the stablest energy by a mean of 0.15 eV (each about 6% of a typical one), and at worst by 0.65 eV. In cells four times as large, 9 energies at charge +1 moved by a mean of 0.02 eV (about 1%), 16 at +2 by 0.10 eV (2%), and 10 at higher charges by 0.25 eV (5%), and at worst by 0.53 eV. About a tenth of charged sites have a potential that is centred away from the guest, and can be further off. VASP's r²SCAN, at the same structures, differed from 21 energies of solution by a mean of 0.04 eV (1.5%). A search twice as hard found a site over 0.1 eV lower for 16 of 81 charges, and ended that much higher for 3. Real films have rarer and deeper sites, and other defects, than a few small cells do, and their density may differ.", "film_alone": {"atoms_in_a_cell": {"Al": 48, "N": 16, "O": 48}, "density_g_per_cm3": 3.19, "r²SCAN_permittivity_at_Γ_as_a_median_of_three_cells": {"static": 8.93, "optical": 3.19}, "gap_at_Γ_eV": {"r²SCAN": 3.8, "r²SCAN+rVV10": 3.74, "PBEsol": 3.14, "HSE06": 4.7, "DD-PBE0": 5.99}}, "definitions": "An energy of solution is that of moving one atom from its own crystal (fcc Pb, relaxed in each semilocal method on a dense mesh), or from the vacuum, to the lowest site found in a cell. Any electrons go to or from the middle of that method's gap. A real contact sets another Fermi level, and each eV higher adds the charge × 1 eV, so a negative energy needn't mean that the metal dissolves. A charge is the whole cell's, and needn't be the guest's oxidation state. Its images are corrected by Kumagai and Oba's scheme. Charges from 0 to +4 were tried. A learned potential relaxed over 100 starts in a cell, in its voids and its bonds, and at each charge r²SCAN relaxed the lowest few and some others. The guest replaces no atom, so a slow reaction with the film could end lower. A charge has values only if r²SCAN leaves no loose electron, hole or spin in the film in at least half of the cells, though the film's own bonds may take up or give a pair of electrons. A level under 0 or over the gap lies in a band. Two of the film's atoms count as bonded up to 0.33 Å over their covalent radii's sum, unless both are Si, Ge, B or P and they share two or more N, O or C neighbours. A bond is listed as broken or made only if their distance also changes by over 0.5 Å, and a metal's contacts with metals, Si or Ge aren't listed.", "stablest_charge_at_mid-gap": {"r²SCAN": "+2", "r²SCAN+rVV10": "+2", "PBEsol": "+2", "HSE06": "+2", "DD-PBE0": "+2"}, "its_mean_energy_of_solution_eV": {"from_its_crystal": {"r²SCAN": 2.48, "r²SCAN+rVV10": 2.18, "PBEsol": 1.89}, "from_the_free_atom": {"r²SCAN": -0.34, "r²SCAN+rVV10": -0.92, "PBEsol": -1.46, "HSE06": -0.57, "DD-PBE0": -0.71}}, "references'_moments_μB": {"the_free_atom": 2.0}, "mean_charge_levels_over_the_valence_edge_eV": {"r²SCAN": {"+4/+3": -0.05, "+3/+2": 0.12, "+2/0": 2.63}, "r²SCAN+rVV10": {"+4/+3": -0.03, "+3/+2": 0.11, "+2/0": 2.62}, "PBEsol": {"+4/+2": -0.16, "+2/0": 2.39}, "HSE06": {"+4/+2": 0.7, "+2/0": 3.31}, "DD-PBE0": {"+4/+3": 1.39, "+3/+2": 1.42, "+2/0": 4.02}}, "methods_agree_on": {"the_stablest_charge": true, "the_sign_from_its_crystal": true, "the_sign_from_the_free_atom": true}, "by_charge": {"0": {"mean_from_its_crystal_eV": {"r²SCAN": 3.94, "r²SCAN+rVV10": 3.68, "PBEsol": 3.53}, "mean_from_the_free_atom_eV": {"r²SCAN+rVV10": 0.58, "PBEsol": 0.18, "HSE06": 1.34, "DD-PBE0": 1.33}, "r²SCAN_lowest_sites": {"cell 1": {"from_its_crystal_eV": 4.31, "film's_bonds_changed": {"broken": {"Al–N": 2}, "made": {"Al–O": 2}}, "neighbours_Å": "N 2.27, O 2.65, O 2.70, Al 2.71, Al 2.79", "guest's_Bader_charge_e": 0.16, "cell's_moment_μB": 0, "highest_filled_level": {"over_the_film's_valence_edge_eV": 2.23, "share_on_the_guest": 0.32}}, "cell 2": {"film's_bonds_changed": {"broken": {"Al–O": 5, "Al–N": 1}, "made": {"Al–O": 5}}, "neighbours_Å": "O 2.30, N 2.63, O 2.64, Al 2.74, Al 2.90, Al 3.10", "guest's_Bader_charge_e": 0.05, "cell's_moment_μB": 0, "highest_filled_level": {"over_the_film's_valence_edge_eV": 2.09, "share_on_the_guest": 0.35}, "atoms_within_3.6_Å_of_the_guest_xyz": "O -1.99 -0.79 0.85; N 1.26 -1.72 -1.55; O 1.52 2.15 0.14; Al 1.46 -1.15 2.01; Al 0.94 -0.29 -2.72; N 0.65 1.54 -2.44; O -0.90 2.37 1.62; Al -1.00 2.25 -1.88; Al -1.62 -0.78 2.56; Al 2.65 1.44 1.28; Al 0.04 -3.02 -1.29; Al -2.67 -1.92 -0.35; O 1.41 1.60 2.56; O 0.02 -0.98 3.23; Al 0.31 3.30 0.71; O -1.60 -2.40 -1.82; Al 2.09 2.26 -1.54; N 3.18 -0.31 1.48; O -2.55 1.35 -2.06"}}}, "+1": {"mean_from_its_crystal_eV": {"r²SCAN": 3.23, "r²SCAN+rVV10": 2.96, "PBEsol": 2.81}, "mean_from_the_free_atom_eV": {"r²SCAN+rVV10": -0.14, "PBEsol": -0.54, "HSE06": 0.43, "DD-PBE0": 0.34}, "r²SCAN_lowest_sites": {"cell 1": {"from_its_crystal_eV": 3.41, "charge_correction_in_that_eV": 0.18, "film's_bonds_changed": {"broken": {"Al–N": 2}, "made": {"Al–O": 2}}, "neighbours_Å": "N 2.19, O 2.56, O 2.62, Al 2.79", "guest's_Bader_charge_e": 0.85, "cell's_moment_μB": 1.0, "guest's_Hirshfeld_moment_μB": 0.31, "highest_filled_level": {"over_the_film's_valence_edge_eV": 1.83, "share_on_the_guest": 0.26}, "lowest_empty_level": {"over_the_film's_valence_edge_eV": 3.27, "share_on_the_guest": 0.29}, "atoms_within_3.6_Å_of_the_guest_xyz": "N -0.19 2.02 0.84; O -1.41 -1.07 1.84; O -1.94 -0.24 -1.74; O 0.99 0.23 -2.56; Al 2.36 -0.35 -1.44; O 0.91 -1.96 1.87; Al -0.56 -0.55 -2.81; O 1.36 0.57 2.53; O 2.42 1.55 -0.99; Al -0.69 -2.65 1.35; Al 0.02 -0.67 3.02; Al 1.20 2.25 1.97; O -0.51 -3.19 -0.36; Al -1.52 2.13 2.16; Al -0.12 3.43 -0.30; O -2.93 1.23 1.50"}, "cell 2": {"from_its_crystal_eV": 3.06, "charge_correction_in_that_eV": 0.21, "film's_bonds_changed": {"broken": {"Al–O": 3, "Al–N": 1}, "made": {"Al–O": 5}}, "neighbours_Å": "O 2.30, N 2.49, O 2.61, Al 2.86", "guest's_Bader_charge_e": 0.65, "cell's_moment_μB": 1.0, "guest's_Hirshfeld_moment_μB": 0.42, "highest_filled_level": {"over_the_film's_valence_edge_eV": 1.7, "share_on_the_guest": 0.37}, "lowest_empty_level": {"over_the_film's_valence_edge_eV": 3.0, "share_on_the_guest": 0.38}, "atoms_within_3.6_Å_of_the_guest_xyz": "O -2.02 -0.75 0.82; N 1.10 -1.62 -1.54; O 1.36 2.23 0.03; N 0.23 1.53 -2.39; Al 1.45 -1.11 2.20; Al 0.92 -0.18 -2.75; O -1.11 2.44 1.55; Al 2.45 1.59 1.25; Al -1.75 -0.70 2.57; Al -0.13 -2.93 -1.33; O 1.20 1.74 2.49; O -0.07 -0.80 3.20; N 2.99 -0.16 1.41; Al -2.82 -1.81 -0.35; Al -1.31 2.44 -1.95; Al 0.12 3.35 0.65; O -1.77 -2.29 -1.83; Al 1.76 2.40 -1.74; O 2.72 0.97 -1.99"}}}, "+2": {"mean_from_its_crystal_eV": {"r²SCAN": 2.48, "r²SCAN+rVV10": 2.18, "PBEsol": 1.89}, "mean_from_the_free_atom_eV": {"r²SCAN": -0.34, "r²SCAN+rVV10": -0.92, "PBEsol": -1.46, "HSE06": -0.57, "DD-PBE0": -0.71}, "r²SCAN_lowest_sites": {"cell 1": {"from_its_crystal_eV": 2.57, "charge_correction_in_that_eV": 0.7, "film's_bonds_changed": {"broken": {"Al–N": 1, "Al–O": 2}, "made": {"Al–O": 2}}, "neighbours_Å": "N 2.19, O 2.42, O 2.52", "guest's_Bader_charge_e": 1.25, "cell's_moment_μB": 0, "atoms_within_3.6_Å_of_the_guest_xyz": "N -0.42 1.98 0.84; O -1.89 -0.40 -1.46; O -1.56 -1.04 1.69; O 0.76 0.29 -2.65; O 1.15 0.53 2.53; O 0.72 -2.01 1.86; O 2.20 1.45 -1.04; Al -0.76 -0.60 -2.79; Al -0.20 -0.70 2.99; Al -0.88 -2.67 1.32; Al 2.39 -0.18 -2.03; Al 0.96 2.23 1.99; O -0.68 -3.20 -0.39; Al -0.40 3.43 -0.26; Al -1.75 2.09 2.17; Al 1.28 2.06 -2.55"}, "cell 2": {"from_its_crystal_eV": 2.38, "charge_correction_in_that_eV": 0.83, "film's_bonds_changed": {"broken": {"Al–N": 1, "Al–O": 1}, "made": {"Al–O": 3, "Al–N": 1}}, "neighbours_Å": "O 2.50, O 2.53, O 2.64, N 2.71, Al 2.94", "guest's_Bader_charge_e": 1.35, "cell's_moment_μB": 0, "atoms_within_3.6_Å_of_the_guest_xyz": "O -1.55 -1.55 1.21; O 0.07 0.44 -2.49; O 1.22 -1.86 1.42; N 0.56 2.57 0.61; O -1.45 1.13 2.14; O -2.50 -0.44 -1.28; O -1.72 2.00 -1.10; O 2.82 -0.47 -0.17; Al 0.16 1.85 2.28; O 1.48 0.60 2.49; Al -1.65 0.73 -2.37; Al 0.28 -2.98 0.46; Al -2.33 -2.11 -0.31; N -0.81 -2.98 -1.02; Al 2.75 -0.48 1.73; Al -0.24 3.10 -1.10; Al -2.12 -0.50 2.53; O 1.68 -1.76 -2.33; Al 1.58 -0.18 -3.17"}}}, "+3": {"mean_from_its_crystal_eV": {"r²SCAN": 4.26, "r²SCAN+rVV10": 3.93, "PBEsol": 3.71}, "mean_from_the_free_atom_eV": {"r²SCAN": 1.45, "r²SCAN+rVV10": 0.83, "PBEsol": 0.36, "HSE06": 1.08, "DD-PBE0": 0.86}, "r²SCAN_lowest_sites": {"cell 1": {"from_its_crystal_eV": 4.3, "charge_correction_in_that_eV": 1.35, "film's_bonds_changed": {"broken": {"Al–N": 2, "Al–O": 2}, "made": {"Al–O": 2}}, "neighbours_Å": "N 2.19, O 2.42, O 2.52", "guest's_Bader_charge_e": 1.26, "cell's_moment_μB": 1.0, "atoms_within_3.6_Å_of_the_guest_xyz": "N -0.40 1.98 0.83; O -1.90 -0.37 -1.45; O -1.55 -1.01 1.70; O 0.75 0.32 -2.65; O 0.71 -2.00 1.87; O 1.16 0.55 2.54; O 2.21 1.47 -1.05; Al -0.77 -0.55 -2.78; Al -0.19 -0.67 2.99; Al -0.90 -2.66 1.35; Al 2.38 -0.14 -2.01; Al 0.98 2.25 2.00; O -0.71 -3.19 -0.36; Al -1.73 2.09 2.14; Al -0.38 3.44 -0.27; Al 1.30 2.08 -2.57"}, "cell 2": {"from_its_crystal_eV": 4.23, "charge_correction_in_that_eV": 1.59, "film's_bonds_changed": {"broken": {"Al–O": 7, "Al–N": 1}, "made": {"Al–O": 6}}, "neighbours_Å": "O 2.25, N 2.26, O 2.34, O 2.43, O 2.47, O 2.71", "guest's_Bader_charge_e": 1.59, "cell's_moment_μB": 1.0, "guest's_Hirshfeld_moment_μB": 0.22, "highest_filled_level": {"over_the_film's_valence_edge_eV": -0.35, "share_on_the_guest": 0.25}, "lowest_empty_level": {"over_the_film's_valence_edge_eV": 0.43, "share_on_the_guest": 0.23}, "atoms_within_3.6_Å_of_the_guest_xyz": "O -1.98 1.06 0.11; N 0.71 -2.14 0.20; O 1.62 0.05 1.70; O 1.47 1.22 -1.50; O -0.10 2.45 0.29; O -1.67 -0.76 -1.99; Al 0.24 2.42 -1.48; Al 1.42 -1.72 1.89; O -0.27 -1.27 2.75; Al -3.12 -0.21 -0.23; Al 1.85 -2.21 -1.25; N -2.58 -1.89 0.43; O 0.79 -1.88 -2.68; Al 1.53 1.53 2.60; Al -1.87 2.73 0.84; O -0.90 1.92 -2.71; Al -1.91 -2.47 -1.51; Al -1.90 -1.87 2.24; O 3.17 -1.00 -1.06; Al -1.19 0.25 -3.37"}}}, "+4": {"mean_from_its_crystal_eV": {"r²SCAN": 6.21, "r²SCAN+rVV10": 5.84, "PBEsol": 5.35}, "mean_from_the_free_atom_eV": {"r²SCAN": 3.4, "r²SCAN+rVV10": 2.74, "PBEsol": 2.01, "HSE06": 2.73, "DD-PBE0": 2.46}, "r²SCAN_lowest_sites": {"cell 1": {"from_its_crystal_eV": 6.08, "charge_correction_in_that_eV": 2.06, "film's_bonds_changed": {"broken": {"Al–N": 4, "Al–O": 4}, "made": {"Al–O": 3, "Al–N": 1, "N–O": 1}}, "neighbours_Å": "N 2.26, O 2.36, N 2.50, O 2.61, O 2.67, Al 2.83", "guest's_Bader_charge_e": 1.15, "cell's_moment_μB": 0, "highest_filled_level": {"over_the_film's_valence_edge_eV": -1.12, "share_on_the_guest": 0.19}, "lowest_empty_level": {"over_the_film's_valence_edge_eV": 2.51, "share_on_the_guest": 0.31}}, "cell 2": {"from_its_crystal_eV": 6.35, "charge_correction_in_that_eV": 3.01, "film's_bonds_changed": {"broken": {"Al–O": 7, "Al–N": 1}, "made": {"Al–O": 5}}, "neighbours_Å": "O 2.09, N 2.13, O 2.21, O 2.27, O 2.43, O 2.54", "guest's_Bader_charge_e": 2.02, "cell's_moment_μB": 0, "lowest_empty_level": {"over_the_film's_valence_edge_eV": 0.06, "share_on_the_guest": 0.28}, "atoms_within_3.6_Å_of_the_guest_xyz": "O -1.86 0.90 0.30; N 0.68 -2.01 0.16; O 1.56 0.13 1.56; O 1.37 1.07 -1.45; O -0.08 2.41 0.26; O -1.52 -0.71 -1.90; Al 0.28 2.43 -1.50; Al 1.43 -1.67 1.88; O -0.25 -1.22 2.72; Al -3.12 -0.24 -0.17; Al 1.88 -2.20 -1.27; N -2.57 -1.91 0.44; O 0.83 -1.87 -2.69; Al 1.52 1.57 2.57; Al -1.83 2.72 0.88; O -0.87 1.94 -2.70; Al -1.88 -2.46 -1.51; Al -1.89 -1.86 2.25; O 3.21 -1.00 -1.07; Al -1.14 0.27 -3.37"}}}}, "doubts": ["Some of these results are doubtful; see the notes after them."], "notes_on_the_results": {"doubts": ["At charge +3 in cell 1, in r²SCAN, r²SCAN+rVV10 and PBEsol, a hole lies in the film, or in a new bond between its anions.", "At charge +3 in cell 1, in HSE06 and DD-PBE0, much of the spin lies in the film, away from the guest.", "At charge +4 in cell 1, in r²SCAN, r²SCAN+rVV10, PBEsol, HSE06 and DD-PBE0, a hole lies in the film, or in a new bond between its anions."]}, "run_times": ["the guest's starting places, by geometry alone, 2 runs: 6 to 7 s each on 4 vCPUs (AMD EPYC 9755).", "relaxations with a learned potential, and not DFT, 20 runs (113 atoms): 3 to 20 s each on one shared H100.", "relaxations at each charge, in r²SCAN at the searches' cutoff, in our DFT code, 2 runs (113 atoms): 83 to 120 s each on one H100.", "single points in r²SCAN, then r²SCAN+rVV10, then PBEsol, with the search for lower states, in our DFT code, 12 runs (112 to 113 atoms): 37 to 392 s each on 8 vCPUs (AMD EPYC, AMD EPYC 9755).", "single points in HSE06, then DD-PBE0, with the search for lower states, in our DFT code, 2 runs (112 atoms): 12 to 13 s each on one H200.", "single points in HSE06, then DD-PBE0, with the search for lower states, in our DFT code, 10 runs (113 atoms): 14 to 36 s each on one H100.", "relaxations of the film with the guest taken out, in r²SCAN at the searches' cutoff, in our DFT code, 2 runs (112 atoms): 302 to 620 s each on 4 vCPUs (AMD EPYC 9755).", "single points in r²SCAN, with the search for lower states, in our DFT code, 2 runs (112 atoms): 211 to 248 s each on 8 vCPUs (AMD EPYC 9755).", "relaxations at each charge, in r²SCAN at the searches' cutoff, in our DFT code (113 atoms): 191 s on 4 vCPUs (AMD EPYC 9755).", "the free atom in r²SCAN, in our DFT code (1 atoms): 520 s on 8 vCPUs (AMD EPYC).", "the free atom in r²SCAN+rVV10, in our DFT code (1 atoms): 533 s on 8 vCPUs (AMD EPYC).", "the free atom in PBEsol, in our DFT code (1 atoms): 472 s on 8 vCPUs (AMD EPYC).", "the free atom in HSE06, in our DFT code (1 atoms): 110 s on 8 vCPUs (AMD EPYC).", "the free atom in DD-PBE0, in our DFT code (1 atoms): 162 s on 8 vCPUs (AMD EPYC 9755).", "the guest's own crystal, relaxed in r²SCAN, in our DFT code (1 atoms): 16 s on 8 vCPUs (AMD EPYC).", "the guest's own crystal, relaxed in r²SCAN+rVV10, in our DFT code (1 atoms): 16 s on 8 vCPUs (AMD EPYC).", "the guest's own crystal, relaxed in PBEsol, in our DFT code (1 atoms): 12 s on 8 vCPUs (AMD EPYC)."]}